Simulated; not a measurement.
{"formula": "CaVO2", "space_group": "R-3m", "property": "magnetic ordering temperature, exchange couplings and magnons", "method": {"name": "r²SCAN linear response, with a classical Monte Carlo", "program": "The DFT code and UppASD 6.0.2", "known_error": "On insulators it came within a fifth of the measured ordering temperature for 10 of 16 in our first test, but within a quarter for only 3 of 11 in a second, where it gave 0.5 to 5 times the measured one."}, "notes": ["These values belong to the calculated collinear order, which may well not be the real one, and another order would have others.", "The spins are turned slightly, with all the electrons free to relax, and the energy is mapped on E = −Σ J e·e over pairs of unit vectors, so a positive J favours parallel spins.", "The response is on a k-mesh of 120 points, with 172 empty bands and a smearing of 0.05 eV.", "The response leaves out the U with which the crystal was relaxed.", "The model leaves out anisotropy, which can hold a collinear order against a small gain.", "The Curie–Weiss temperature is much rougher than an ordering temperature, and can have the wrong sign where couplings compete.", "A coupling's neighbours are the number of such pairs that an atom of its first site has, on average.", "With the same couplings, quantum spins S would have mean-field and Curie–Weiss temperatures (S + 1)/S times as large as these classical ones.", "The remaining notes are on the crystal's structure and ground state.", "In our tests on oxides, the gap in r²SCAN with a U missed measured ones by 0.5 eV on average, and was about as often too wide as too narrow.", "r²SCAN+U can choose the wrong magnetic order, or give one to a crystal that really has none."], "caution": "Some of these results are doubtful; see the notes after them.", "structure": {"cell": {"a": 3.23, "c": 15.419}, "sites": [["Ca", "3a", 0, 0, 0], ["V", "3b", 0, 0, 0.5], ["O", "6c", 0, 0, 0.2422]], "relaxed_in": "r²SCAN+U (U = 1 eV on V)", "starting_structure": "a calculated one from the Open Quantum Materials Database"}, "values": {"neel_temperature_K": null, "mean_field_temperature_K": null, "curie_weiss_temperature_K": -808, "model_keeps_the_order": false, "magnon_bandwidth_meV": null, "mean_spins_with_what_they_induce_μB": {"V": 2.79}, "chief_couplings": [{"pair": "V–V", "distance_Å": 3.23, "neighbours": 2, "spins": "opposed", "J_meV": -44.8}, {"pair": "V–V", "distance_Å": 3.23, "neighbours": 4, "spins": "half opposed", "J_meV": -29.4}, {"pair": "V–V", "distance_Å": 5.47, "neighbours": 6, "spins": "half opposed", "J_meV": -0.7}, {"pair": "V–V", "distance_Å": 6.46, "neighbours": 6, "spins": "67% opposed", "J_meV": 0.9}]}, "ground_state": {"method": "r²SCAN+U", "program": "dft", "energy_above_hull_meV_per_atom": 26, "magnetic_order": "antiferromagnetic"}, "notes_on_the_results": {"notes": ["In this calculation it is an insulator.", "All of one atom's couplings add up to: V +105 meV. In such a sum each counts as positive where it favours this order. The model fades them out between 7 and 14 Å, and each sum is of the faded ones, though the chief couplings are given whole. Pairs that the crystal's symmetry relates have different couplings in this order, which no Heisenberg model would give. The order also strains the cell, so the pairs' lengths differ from those listed by up to 0.04 Å. The couplings are therefore averaged for all but the magnons, and then add up to: V +67.4 meV. In the model, parallel spins lie 138 meV per spin above this order, with the structure held.", "Cooled in UppASD, the model ends in a spiral or canted state, 17 meV per spin below this order. That gain is 33.2% of the cooled state's energy. In that state the V–V pairs at 3.23 Å that are parallel in this order have a mean cosine of −0.50, and the V–V pairs at 3.23 Å that are opposed in this order have a mean cosine of −0.50.", "In a classical Monte Carlo (UppASD) the cooled state orders at 110 K, against 391 K in mean field. Since that state isn't the collinear order that was calculated, neither of its temperatures is given as a value. Couplings from small turns may not hold so far from the calculated order, so they suggest only that turning some spins would lower it. Its layers or chains are hardly coupled, or their couplings cancel, and a lone layer or chain of such spins never quite orders. So the Monte Carlo's figure is only an estimate: the temperature at which the order spreads across the finite sample that was simulated, or across one of its layers. Whether and where the real crystal orders would depend on its anisotropy and on quantum fluctuations, which are left out.", "The remaining notes are on the crystal's structure and ground state.", "The lowest calculated mixture of competing phases rests on the fitted energy of V, with which that metal's compounds are usually off by 0.1 eV for each of its atoms, and seldom by over 0.3. Alloys and other metal-rich compounds of V are left out in r²SCAN+U, and one of them might lower the mixture.", "In rougher runs, whose k-points may differ, another magnetic order has nearly the lowest one's energy, and a gap in r²SCAN+U that is about 0.3 eV narrower.", "A non-collinear magnetic order, of which none was calculated, is likely to be lower.", "In its magnetic order, a distortion strains the crystal by up to 0.4% and shifts atoms by up to 0.03 Å, which is averaged out in the structure that is given."]}, "run_times": {"this_property": ["r²SCAN single point (16 atoms, 96 k-points, spin-polarised, light settings): 22 s on 16 vCPUs (Intel Xeon).", "r²SCAN single point with exchange couplings (16 atoms, 120 k-points, spin-polarised): 6.8 min on 16 vCPUs (AMD EPYC).", "UppASD, classical Heisenberg Monte Carlo temperature scan with the model's ground state (4 spins and 460 couplings per cell, supercells of some thousands of spins): 99 s on 16 vCPUs (AMD EPYC).", "Together these used 2.3 vCPU-hours."]}}